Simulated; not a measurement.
{"formula": "TlOsBr6", "space_group": "C2/c", "property": "effective masses", "method": {"name": "r²SCAN+rVV10 without spin–orbit coupling or phonons, as the bare bands' conductivity masses, averaged over each edge's carriers at 300 K", "program": "The DFT code and BoltzTraP2 26.3.1"}, "notes": ["A carrier's mass is the harmonic mean over directions.", "The distance to the next band is the least at one k-point, among the states within 0.1 eV of the edge.", "Spin–orbit coupling on its heavy atoms can change the masses markedly.", "The moments are held in their order, which a real crystal may have lost at 300 K. Another order, even of nearly the same energy, can halve or double a heavy mass.", "The remaining notes are on the crystal's structure and ground state.", "Without a U, the gap in r²SCAN+rVV10 of a compound with moments on an open d shell can be several times too narrow.", "With spin–orbit coupling a gap in r²SCAN+rVV10 is usually too narrow, so it needn't be nearer the real one than the gap without.", "The magnetic orders were compared without spin–orbit coupling, which is strong on Os, and can change which is lowest.", "r²SCAN+rVV10 can choose the wrong magnetic order, or give one to a crystal that really has none."], "caution": "Some of these results are doubtful; see the notes after them.", "values": {"electron_mass_mₑ": 3.2, "electron_masses_by_direction_mₑ": {"at 4° from c": 1.9, "along b": 3.0, "at 4° from the normal to the bc plane": 17}, "electron_density_of_states_mass_mₑ": 3.5, "effective_density_of_conduction_states_at_300_K_per_cm3": 1.7e+20, "distance_to_the_next_conduction_band_of_its_spin_eV": 0.0, "hole_mass_mₑ": 1.4, "hole_masses_by_direction_mₑ": {"along a": 1.1, "along b": 1.3, "normal to the ab plane": 2.0}, "hole_density_of_states_mass_mₑ": 1.3, "effective_density_of_valence_states_at_300_K_per_cm3": 3.9e+19, "distance_to_the_next_valence_band_of_its_spin_eV": 0.0}, "structure": {"cell": {"a": 10.113, "b": 8.607, "c": 11.22, "beta": 94.82}, "sites": [["Tl", "4e", 0, 0.5146, 0.25], ["Os", "4c", 0.25, 0.25, 0], ["Br", "8f", 0.0262, 0.1737, 0.9194], ["Br", "8f", 0.1882, 0.2066, 0.2066], ["Br", "8f", 0.1834, 0.4745, 0.5072]], "relaxed_in": "r²SCAN+rVV10", "starting_structure": "a calculated one from the Alexandria database"}, "ground_state": {"method": "r²SCAN+rVV10", "program": "dft", "energy_above_hull_meV_per_atom": 0, "magnetic_order": "antiferromagnetic"}, "notes_on_the_results": {"notes": ["The gap of these bands, 0.55 eV, is well under HSE06's, 1.11, so their edges may be other states than the real ones, or have other shapes.", "The magnetic cell is twice as large as the crystal's primitive cell. That folds the bands, so the next band can be the same one, brought from another wavevector.", "The remaining notes are on the crystal's structure and ground state.", "The ground state's band edges weren't searched for again with spin–orbit coupling, so its gap with that may be too wide."], "on_the_method": {"known_error": "We have no test on magnets or on bands as narrow as its electrons', whose masses depend strongly on the functional, and whose real carriers often hop as small polarons."}}, "run_times": {"this_property": ["r²SCAN+rVV10 single point with band energies, 8 runs (32 atoms, 48 k-points, spin-polarised): from 57 s (bands at 22 k-points) to 5.7 min (bands at 160 k-points) on 16 vCPUs (Intel Xeon), summing to 22 min.", "BoltzTraP2, band interpolation and Boltzmann transport (32 atoms, 24 bands, 448 irreducible k-points): 13 s on 4 vCPUs (AMD EPYC).", "Together these used 6.0 vCPU-hours."]}}